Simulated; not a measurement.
{"formula": "Sr3Au2Sn", "space_group": "P4/mmm", "property": "band gap", "method": {"name": "HSE06, without phonons or spin–orbit coupling", "program": "dft", "known_error": "In our tests HSE06 closed several narrow gaps, of up to 0.3 eV, and an optical one of 0.75 eV. A zero can also be false where the real crystal has a lower symmetry."}, "structure": {"cell": {"a": 3.836, "c": 11.956}, "sites": [["Sr", "1a", 0, 0, 0], ["Sr", "2g", 0, 0, 0.3196], ["Au", "2h", 0.5, 0.5, 0.1582], ["Sn", "1d", 0.5, 0.5, 0.5]], "relaxed_in": "r²SCAN", "starting_structure": "a calculated one from the Alexandria database"}, "values": {"band_gap_eV": 0.0, "band_gap_with_spin_orbit_eV": null}, "ground_state": {"method": "r²SCAN", "program": "dft", "energy_above_hull_meV_per_atom": 68, "band_gap_eV": 0.0, "band_gap_with_spin_orbit_eV": 0.0, "magnetic_order": "none"}, "notes_on_the_results": {"notes": ["HSE06 with spin–orbit coupling wasn't run, since so plain a metal would have no gap with it either."]}, "run_times": {"this_property": ["HSE06 single point with band energies (6 atoms, 147 k-points, bands at 9 k-points): 22 s on 16 vCPUs (AMD EPYC)."]}}